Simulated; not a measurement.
{"formula": "Ca3Co2Ge7", "space_group": "Cmmm", "property": "electric field gradients and quadrupole couplings", "method": {"name": "r²SCAN", "program": "dft", "known_error": "In our tests on 74 crystals, 83 quadrupole couplings of various elements lay typically 10% from the measured ones, and within 25% four times in five, though small ones can be far off."}, "notes": ["The gradients are for atoms at rest. Vzz is the tensor's principal value of largest size. A coupling is the size of eQVzz/h, for the isotope's tabulated quadrupole moment Q (Stone, IAEA, INDC(NDS)-0833, 2021). A site's number counts its element's sites in the structure's order.", "The remaining notes are on the crystal's structure and ground state.", "r²SCAN puts the magnetic metals Cr, Fe and Co too low in energy beside many of their compounds, so one that has been made can seem unstable, most of all where that element is among its competing phases."], "caution": "Some of these results are doubtful; see the notes after them.", "values": {"sites": {"Ca1": {"Vzz_1e21_V_per_m2": 0.82, "asymmetry": 0.91, "isotope": "43Ca", "quadrupole_coupling_size_MHz": 0.813, "highest_NQR_line_MHz": 0.159}, "Ca2": {"Vzz_1e21_V_per_m2": 0.47, "asymmetry": 0.64, "isotope": "43Ca", "quadrupole_coupling_size_MHz": 0.463, "highest_NQR_line_MHz": 0.095}, "Co": {"Vzz_1e21_V_per_m2": 2.39, "asymmetry": 0.45, "Vzz_axis": "along c", "isotope": "59Co", "quadrupole_coupling_size_MHz": 24.2, "highest_NQR_line_MHz": 5.08}, "Ge1": {"Vzz_1e21_V_per_m2": 6.54, "asymmetry": 0.19, "isotope": "73Ge", "quadrupole_coupling_size_MHz": 31.0, "highest_NQR_line_MHz": 5.15}, "Ge2": {"Vzz_1e21_V_per_m2": 8.6, "asymmetry": 0.37, "isotope": "73Ge", "quadrupole_coupling_size_MHz": 40.7, "highest_NQR_line_MHz": 6.71}, "Ge3": {"Vzz_1e21_V_per_m2": 19.1, "asymmetry": 0.38, "isotope": "73Ge", "quadrupole_coupling_size_MHz": 90.4, "highest_NQR_line_MHz": 14.9}, "Ge4": {"Vzz_1e21_V_per_m2": 15.4, "asymmetry": 0.31, "isotope": "73Ge", "quadrupole_coupling_size_MHz": 72.8, "highest_NQR_line_MHz": 12.0}}}, "structure": {"cell": {"a": 4.162, "b": 25.061, "c": 4.289}, "sites": [["Ca", "2a", 0, 0, 0], ["Ca", "4j", 0, 0.3165, 0.5], ["Co", "4i", 0, 0.1276, 0], ["Ge", "2c", 0.5, 0, 0.5], ["Ge", "4i", 0, 0.2193, 0], ["Ge", "4i", 0, 0.4118, 0], ["Ge", "4j", 0, 0.0882, 0.5]], "relaxed_in": "r²SCAN", "starting_structure": "a calculated one from the Alexandria database"}, "ground_state": {"method": "r²SCAN", "program": "dft", "energy_above_hull_meV_per_atom": 79, "magnetic_order": "none"}, "notes_on_the_results": {"notes": ["By Löwdin's projections, Co's d orbitals hold 8.03 electrons, and dxy + dx²−y² − (dxz + dyz)/2 − dz² is +0.08, with z along the axis of Vzz. These counts move charge from anions to cations, so they compare only between sites with like neighbours, and to about 0.03 electron. A positive imbalance makes Vzz more positive, but uneven p orbitals, which aren't counted, often outweigh it.", "At Ca1, Ca2, Ge1, Ge2, Ge3 and Ge4, a coarser mesh of k-points may change the gradient by up to a quarter, or by 0.04 × 10²¹ V/m² where it is small.", "Where the asymmetry is near 1, Vzz's sign and axis say little."]}, "run_times": {"this_property": ["r²SCAN single point with electric field gradients, 2 runs (12 atoms): 11 s (480 k-points) and 18 s (810 k-points) on 16 vCPUs (AMD EPYC).", "r²SCAN single point (12 atoms, 480 k-points): 17 s on 16 vCPUs (AMD EPYC).", "Together these used 12 vCPU-minutes."]}}